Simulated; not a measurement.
{"material": "amorphous Si₈₇P₁₃ oxide", "family": "silicate glasses and oxynitrides", "design": {"base": "Si", "second": "P", "second_percent": 13, "third": null, "third_percent": 0, "fourth": null, "fourth_percent": 0, "nitrogen": 0}, "nominal_atomic_percent": {"O": 67.37, "P": 4.24, "Si": 28.38}, "method": "One cell of this glass, which learned potentials quenched from the melt and DFT then relaxed. One cell's values scatter about the glass's. Springs kept the hot anions from pairing. So fast a quench leaves more disorder than a real glass has, and the composition may really crystallise or unmix. VASP then calculated the cells in r²SCAN+rVV10 at one k-point, without spin. A cell counts as relaxed if no force is over 0.15 eV/Å. A learned potential proposes how the ions follow a strain or a field, and directions in which it slides are pinned. That can leave one cell's modulus a fifth too high. The moduli are Voigt's averages, an upper bound. Neighbours are counted within 1.32 times the cation's usual distance to its three nearest anions, and their means are over the cations. The mean bond length averages each kind of bond's median. The formation energy is from the elements' crystals and molecules, whose runs had their own cutoff and k-meshes, with no correction. The electrons' responses are plain r²SCAN's. The spectrum is of independent electrons on a finer mesh, with the empty bands raised by HSE06's shift. Tauc's line is fitted where α is 30,000 to 200,000 per cm, and no gap is given where it ends well below the cells' lowest transitions. The index is at 633 nm, from ε∞ in a finite field, with that spectrum's dispersion.", "check_against_measurements": {"summary": "Against measurements on dense films and bulk glasses of oxides and oxynitrides, this method's mean error, and its root-mean-square error in a change, were: density 1% low and 5% (45 cases); Young's modulus 18% low and 21% (29 cases); index 1% high and 3% (34 cases); dielectric constant κ 3% low and 37% (76 cases); Tauc gap 13% low and 23% (31 cases, and 1 with no value). Over amorphous materials of all sorts, they were 1% high and 2% for 50 bond lengths, and 1% high and 13% for 53 coordination numbers. No formation energy or thermal conductivity was compared.", "properties": {"density": {"bar": "met", "least_change_taken_as_resolved": "12%"}, "Young's modulus": {"bar": "missed, with an error in a change of 21% (23% among films), against a bar of 11% and 64% for predicting no change", "least_change_taken_as_resolved": "26%"}, "refractive index": {"bar": "missed, with an error in a change of 4.1% among films, against a bar of 3.5% and 19% for predicting no change", "least_change_taken_as_resolved": "7%"}, "dielectric constant κ": {"bar": "missed, with an error in a change of 37% (45% among films), against a bar of 15% and 90% for predicting no change", "least_change_taken_as_resolved": "57%"}, "Tauc gap": {"bar": "missed, with an error in a change of 23%, against a bar of 9% and 39% for predicting no change", "least_change_taken_as_resolved": "26%"}, "mean bond length": {"bar": "missed, with an error in a change of 2.7% among films, against a bar of 2% and 22% for predicting no change", "least_change_taken_as_resolved": "4%"}, "mean coordination number": {"bar": "missed, with an error in a change of 13% (15% among films), against a bar of 10% and 69% for predicting no change", "least_change_taken_as_resolved": "17%"}}}, "atoms_in_the_cell": {"O": 66, "P": 4, "Si": 28}, "density_g_per_cm3": 2.023, "youngs_modulus_gpa": 50.605, "mean_coordination": 4.031, "mean_bond_length_angstrom": 1.612, "formation_energy_ev_per_atom": -2.844, "bulk_modulus_gpa": 29.273, "shear_modulus_gpa": 20.879, "failures": [], "structure_from_the_learned_potential": {"cubic_cell_side_angstrom": 11.734, "positions_angstrom": {"O": [[11.664, 11.568, 5.721], [5.099, 7.158, 8.319], [2.092, 6.503, 11.723], [4.991, 10.164, 1.332], [10.413, 9.863, 8.01], [10.015, 11.138, 0.387], [0.082, 0.978, 8.118], [3.763, 7.211, 4.861], [6.565, 0.765, 5.795], [3.884, 2.379, 4.804], [1.384, 3.9, 7.648], [0.883, 11.58, 0.742], [0.541, 7.707, 1.876], [6.277, 7.076, 4.733], [8.601, 4.359, 7.592], [8.157, 9.228, 11.725], [1.185, 1.994, 1.738], [0.327, 3.968, 3.156], [6.168, 5.138, 8.875], [2.678, 8.953, 0.836], [11.526, 5.961, 10.707], [11.268, 1.311, 10.706], [5.939, 11.535, 3.433], [11.652, 2.812, 5.87], [0.006, 5.377, 5.827], [6.114, 9.79, 5.394], [1.818, 6.323, 8.299], [4.131, 11.562, 5.268], [11.006, 8.833, 4.131], [9.369, 9.312, 2.237], [2.875, 11.407, 2.045], [9.327, 6.223, 5.879], [1.787, 4.409, 10.03], [0.201, 11.235, 3.03], [8.41, 8.645, 4.674], [2.773, 3.696, 2.638], [9.475, 0.218, 9.276], [7.651, 2.082, 7.905], [2.257, 4.295, 5.214], [1.103, 4.246, 0.78], [9.742, 4.056, 4.542], [8.045, 3.522, 9.999], [2.191, 0.903, 6.488], [1.467, 7.689, 4.285], [8.367, 11.319, 7.074], [3.637, 4.587, 8.461], [6.532, 9.006, 2.94], [10.016, 2.696, 8.657], [8.093, 9.65, 9.146], [10.8, 6.363, 3.616], [2.95, 6.911, 2.451], [9.669, 7.75, 10.265], [7.004, 7.504, 10.243], [0.264, 8.177, 9.189], [1.969, 0.95, 3.86], [7.568, 11.097, 1.531], [3.359, 9.177, 3.345], [9.601, 10.98, 4.272], [10.376, 6.182, 8.331], [9.088, 1.856, 5.828], [0.055, 10.521, 10.234], [7.842, 6.907, 7.876], [5.014, 5.393, 6.409], [4.595, 4.887, 4.003], [1.185, 10.417, 7.792], [10.657, 1.565, 3.854]], "P": [[1.268, 3.466, 2.153], [2.9, 7.764, 3.748], [8.508, 3.19, 8.665], [2.105, 4.919, 8.578]], "Si": [[3.471, 9.983, 1.811], [5.707, 11.352, 5.026], [6.599, 6.733, 8.91], [0.028, 7.629, 3.422], [3.384, 3.776, 4.171], [9.54, 9.44, 3.834], [10.401, 5.482, 4.917], [4.853, 5.548, 8.001], [9.056, 5.927, 7.441], [0.098, 9.743, 8.818], [8.853, 10.242, 1.013], [8.266, 8.53, 10.31], [3.011, 0.991, 5.064], [0.905, 4.069, 6.077], [10.942, 7.016, 9.598], [10.272, 2.603, 5.011], [1.394, 0.39, 2.282], [10.677, 1.311, 9.204], [11.034, 0.037, 4.245], [11.439, 11.575, 11.434], [5.012, 6.106, 4.987], [7.924, 1.076, 6.619], [6.807, 8.616, 4.489], [6.282, 10.477, 2.27], [9.069, 10.678, 8.37], [2.007, 7.537, 1.185], [1.134, 5.267, 11.257], [0.872, 0.105, 7.008]]}}, "structure_relaxed_by_dft": {"cubic_cell_side_angstrom": 11.729, "positions_angstrom": {"O": [[11.651, 11.57, 5.725], [5.089, 7.155, 8.312], [2.085, 6.494, 11.717], [4.996, 10.169, 1.328], [10.409, 9.852, 8.012], [10.016, 11.128, 0.379], [0.079, 0.985, 8.115], [3.762, 7.199, 4.848], [6.557, 0.759, 5.8], [3.886, 2.375, 4.791], [1.387, 3.895, 7.645], [0.887, 11.57, 0.746], [0.544, 7.718, 1.875], [6.275, 7.072, 4.733], [8.61, 4.354, 7.568], [8.172, 9.207, 0.009], [1.172, 1.995, 1.74], [0.325, 3.962, 3.167], [6.166, 5.134, 8.865], [2.688, 8.951, 0.832], [11.509, 5.95, 10.704], [11.269, 1.312, 10.706], [5.936, 11.527, 3.437], [11.649, 2.808, 5.864], [0.007, 5.374, 5.825], [6.098, 9.78, 5.394], [1.805, 6.311, 8.305], [4.117, 11.553, 5.261], [11.005, 8.834, 4.151], [9.376, 9.313, 2.25], [2.875, 11.406, 2.06], [9.327, 6.235, 5.868], [1.779, 4.401, 10.029], [0.21, 11.216, 3.04], [8.406, 8.643, 4.685], [2.758, 3.695, 2.629], [9.475, 0.218, 9.273], [7.66, 2.086, 7.893], [2.263, 4.293, 5.21], [1.082, 4.243, 0.791], [9.737, 4.055, 4.544], [8.023, 3.546, 9.966], [2.186, 0.917, 6.487], [1.473, 7.701, 4.28], [8.368, 11.311, 7.074], [3.628, 4.593, 8.468], [6.537, 9.007, 2.94], [10.007, 2.7, 8.664], [8.085, 9.653, 9.158], [10.806, 6.362, 3.609], [2.946, 6.91, 2.449], [9.66, 7.744, 10.249], [7.001, 7.491, 10.241], [0.269, 8.168, 9.192], [1.953, 0.968, 3.863], [7.575, 11.096, 1.532], [3.371, 9.17, 3.34], [9.591, 10.981, 4.281], [10.373, 6.171, 8.324], [9.091, 1.844, 5.818], [0.053, 10.516, 10.225], [7.838, 6.904, 7.868], [4.998, 5.386, 6.402], [4.596, 4.883, 3.987], [1.185, 10.416, 7.785], [10.658, 1.562, 3.841]], "P": [[1.257, 3.462, 2.16], [2.903, 7.762, 3.744], [8.505, 3.199, 8.646], [2.098, 4.91, 8.579]], "Si": [[3.476, 9.986, 1.807], [5.694, 11.343, 5.028], [6.591, 6.733, 8.9], [0.028, 7.636, 3.424], [3.386, 3.775, 4.157], [9.537, 9.437, 3.849], [10.399, 5.485, 4.909], [4.846, 5.542, 7.995], [9.054, 5.929, 7.426], [0.105, 9.733, 8.811], [8.858, 10.236, 1.022], [8.258, 8.523, 10.316], [3.005, 0.996, 5.062], [0.909, 4.067, 6.072], [10.937, 7.009, 9.59], [10.271, 2.601, 4.999], [1.393, 0.393, 2.287], [10.675, 1.314, 9.205], [11.029, 0.034, 4.245], [11.442, 11.566, 11.43], [5.014, 6.095, 4.976], [7.924, 1.071, 6.61], [6.804, 8.61, 4.49], [6.286, 10.478, 2.267], [9.065, 10.669, 8.372], [2.01, 7.537, 1.179], [1.123, 5.257, 11.259], [0.873, 0.111, 7.006]]}}, "run_times": ["melt and quench on the learned potential PET-MAD-S 1.6 (with VASP's single points, to correct its pressure), 5 runs (98 atoms): 4,792 to 5,296 s each on 4 vCPUs (AMD EPYC).", "r²SCAN+rVV10 relaxation in VASP, 6 runs (98 atoms): 264 to 710 s each on 16 vCPUs (AMD EPYC, Intel Xeon).", "r²SCAN response to a field in VASP, 4 runs (98 atoms): 665 to 1,193 s each on 16 vCPUs (AMD EPYC, Intel Xeon).", "r²SCAN response to a field in VASP (again, by damped steps, as the Born charges had missed their sum rule), 2 runs (98 atoms): 2,846 to 2,872 s each on 16 vCPUs (AMD EPYC).", "r²SCAN+rVV10 force constants in VASP, 4 runs (98 atoms): 394 to 978 s each on 16 vCPUs (AMD EPYC, Intel Xeon).", "r²SCAN+rVV10 elastic constants in VASP, 6 runs (98 atoms): 728 to 1,284 s each on 16 vCPUs (AMD EPYC, Intel Xeon).", "HSE06 levels in VASP, 4 runs (98 atoms): 125 to 171 s each on 16 vCPUs (AMD EPYC, Intel Xeon).", "r²SCAN optical spectrum in VASP, 4 runs (98 atoms): 381 to 1,085 s each on 16 vCPUs (AMD EPYC).", "melt and quench on the learned potential PET-MAD-S 1.6 (98 atoms): 2,750 s on 4 vCPUs (Intel Xeon)."]}